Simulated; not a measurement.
{"formula": "CsLaCo2Br8", "space_group": "R-3", "property": "relaxed structure and formation energy", "method": {"name": "r²SCAN+U+rVV10 (U = 2.3 eV on Co)", "program": "dft", "known_error": "On oxides and halides with a U in our tests, it missed measured formation enthalpies by 0.03 eV per atom and volumes by 2% on average. Its competing phases and elements may have used any of our builds. Put on one zero, their energies agreed within 0.13 meV per atom in nine of ten, but about one magnetic run in fifty ended in another state."}, "notes": ["A learned potential took the relaxation's first steps, and DFT finished it. No distortion of lower symmetry was looked for, except any that an order of spins or orbitals brings, so the crystal may be unstable against one.", "The hull is built from a list of measured and predicted phases of these elements, in the same method. Most of those were relaxed by a learned potential and then loosely by DFT, which in a few left the potential's cell as it was.", "The energies of the metals with a U, and of O₂, F₂ and Cl₂, each have a shift that is fitted to measured formation enthalpies.", "A label such as Br1 counts that element's sites, in the structure's order.", "Our list of phases has no other structure of this formula, so none was compared.", "In our tests on five chlorides and bromides, the gap in r²SCAN with a U was up to 1.5 eV too narrow.", "r²SCAN+U+rVV10 can choose the wrong magnetic order, or give one to a crystal that really has none."], "caution": "Some of these results are doubtful; see the notes after them.", "values": {"formation_energy_eV_per_atom": -1.394, "energy_above_hull_meV_per_atom": 75, "band_gap_eV": 2.69, "gap_is_direct": false, "least_direct_gap_eV": 2.72, "density_g_per_cm3": 4.29, "volume_Å3_per_atom": 33.18, "magnetic_order": "antiferromagnetic", "kind_of_order_is_decided_in_this_method": false, "net_moment_μB_per_formula_unit": 0.0, "dimensions_of_bonding": 3, "is_polar": false, "nearest_neighbours_Å": {"Co–Br": 2.34, "La–Br": 2.95, "Cs–Br": 3.86}, "neighbours": {"Cs": "12 Br (6 at 3.86 and 6 at 3.96 Å) [CsBr₁₂ cuboctahedron]", "La": "6 Br at 2.95 Å [LaBr₆ octahedron]", "Co": "4 Br (1 at 2.34 and 3 at 2.44 Å) [CoBr₄ tetrahedron]", "Br1": "1 Co at 2.34 Å and 3 Cs at 3.96 Å", "Br2": "1 Co at 2.44 Å, 1 La at 2.95 Å and 1 Cs at 3.86 Å"}, "lowest_mixture_of_other_formulas": [{"formula": "CsCoBr3", "space_group": "P6_3/mmc", "share_of_atoms": 0.417, "formation_energy_eV_per_atom": -1.277, "structure_is_by_analogy": true}, {"formula": "LaBr3", "space_group": "P6_3/m", "share_of_atoms": 0.333, "formation_energy_eV_per_atom": -2.301, "structure_is_from": "the Materials Project"}, {"formula": "CoBr2", "space_group": "P-3m1", "share_of_atoms": 0.25, "formation_energy_eV_per_atom": -0.679, "structure_is_from": "the Materials Project"}], "energy_above_that_mixture_meV_per_atom": 75}, "structure": {"cell": {"a": 6.853, "c": 29.368}, "sites": [["Cs", "3a", 0, 0, 0], ["La", "3b", 0, 0, 0.5], ["Co", "6c", 0, 0, 0.2534], ["Br", "6c", 0, 0, 0.3331], ["Br", "18f", -0.0119, 0.3449, 0.442]], "relaxed_in": "r²SCAN+U+rVV10 (U = 2.3 eV on Co)", "before_relaxation": {"source": "a calculated one from the Alexandria database", "space_group": "R-3", "cell": {"a": 6.99, "c": 31.423}, "sites": [["Cs", "3a", 0, 0, 0], ["La", "3b", 0, 0, 0.5], ["Co", "6c", 0, 0, 0.2477], ["Br", "6c", 0, 0, 0.3218], ["Br", "18f", 0.0008, 0.3433, 0.4441]]}}, "notes_on_the_results": {"notes": ["The lowest orders that were compared lie within 1 meV per magnetic atom of each other, so in this method the crystal would order only below about 10 K, if at all, unless other pairs of spins couple more strongly.", "Through its 6 Br, La shares corners with 6 Co. Through its 4 Br, Co shares corners with 3 La. That count leaves out Cs.", "The formation energy is relative to bcc Cs, double hcp La, Co's fitted energy and solid Br₂.", "The magnetic order is undecided, since the lowest states are too close to rank with confidence.", "The gap depends on the order: in r²SCAN+U+rVV10 and on the same k-points, another state, with a net moment of 6.0 μB per formula unit, has a gap that is 0.08 eV narrower.", "Occupations of the d shells' natural orbitals, out of 1 for each spin, with U = 2.3 eV on Co: Co, majority 1.00 × 5 and minority 0.99 × 2, 0.14, 0.11 × 2.", "The electrons with a U may settle in several states, and this is the lowest that a search found in this cell.", "The band gap is indirect, from a point near k = (0.67, −0.36, 0.5) to the zone-boundary point k = (0, 0, 1.5). The least direct gap lies at a point near k = (0.67, −0.36, 0.51). Here k is in the reciprocal axes of the conventional cell."]}, "run_times": {"relaxation_and_ground_state": ["The learned potential PET-OMat, first guess at the structure, which DFT may not use (12 atoms): 11 s on 4 vCPUs (Intel Xeon).", "r²SCAN+U+rVV10 single point, 8 runs (12 atoms, spin-polarised): from 14 s (25 k-points, light settings) to 19 s (25 k-points) on 4 vCPUs (Intel Xeon), summing to 2.2 min.", "r²SCAN+U+rVV10 single point, 8 runs (spin-polarised): from 9 s (24 atoms, 16 k-points, light settings) to 13 s (12 atoms, 108 k-points) on 16 vCPUs (Intel Xeon), summing to 90 s.", "r²SCAN+U+rVV10 search for the lowest filling of the orbitals, 2 runs (12 atoms, 16 k-points, spin-polarised, light settings): 45 s to 4.7 min each on 4 vCPUs (Intel Xeon).", "r²SCAN+U+rVV10 relaxation (12 atoms, 25 k-points, spin-polarised, 7 steps): 16 s on 16 vCPUs (Intel Xeon).", "r²SCAN+U+rVV10 single point (12 atoms, 25 k-points, light settings): 24 s on 4 vCPUs (Intel Xeon).", "r²SCAN+U+rVV10 single point with band energies, 3 runs (12 atoms, 108 k-points, spin-polarised): from 22 s (bands at 52 k-points) to 24 s (bands at 19 k-points) on 16 vCPUs (Intel Xeon), summing to 68 s.", "Together these used 79 vCPU-minutes."]}}